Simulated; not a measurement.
{"formula": "La4Ga2O9", "space_group": "P2_1/c", "property": "phonon spectrum", "method": {"name": "harmonic phonons by finite displacements in r²SCAN", "program": "The DFT code for the forces and phonopy 4.13 for the interpolation, with our own scripts for the force constants and sums", "known_error": "In our tests of r²SCAN on insulators without moments, the highest optical frequency at Γ, without any longitudinal shift, was typically 1.3% from the measured one (91 crystals) and the entropy at 298 K 1.2% (62), with nine in ten within about 6 and 4%, but one soft polar mode was 30% too low."}, "notes": ["The force constants are from frozen waves at 8 distinct wavevectors, on a superlattice that is at least 15 Å across.", "The LO–TO splitting is from Born charges and ε∞ found by perturbation theory with r²SCAN.", "The optical frequencies at Γ are without the shift of the longitudinal modes.", "The sums over the modes are given whether or not the crystal survives to each temperature, and leave out anharmonicity and thermal expansion.", "An instability between the calculated wavevectors could be missed, as could a weak one to a uniform strain.", "The Debye temperature is that of a Debye spectrum with the same mean frequency, and can lie far from the usual one, which rests on the sound waves.", "The dispersion's lines are in the reciprocal axes of the conventional cell, and run from Γ up to the wave that doubles the primitive cell. A point with * is interpolated, which is least sure for the lowest branches, and can make a real mode imaginary. At ζ = 0 the longitudinal modes have their shift for that direction. Only the lowest and the highest modes are listed, and … stands for the rest.", "Wavevectors q are in the reciprocal axes of the conventional cell.", "The remaining notes are on the crystal's structure and ground state.", "The gap in r²SCAN is typically 20 to 30% too narrow, by our tests."], "values": {"has_imaginary_modes": false, "highest_frequency_cm-1": 773, "optical_frequencies_at_gamma_cm-1": [65, 66, 70, 70, 72, 74, 76, 77, 84, 86, 86, 87, 90, 91, 92, 95, 97, 98, 99, 99, 104, 104, 106, 108, 109, 110, 112, 113, 113, 114, 118, 119, 123, 124, 130, 130, 131, 131, 133, 136, 140, 143, 144, 145, 150, 150, 155, 157, 157, 165, 166, 170, 171, 171, 174, 175, 176, 183, 185, 188, 189, 191, 192, 192, 194, 196, 201, 205, 205, 206, 212, 213, 213, 220, 221, 221, 223, 229, 233, 234, 238, 241, 248, 250, 251, 255, 257, 261, 262, 267, 267, 269, 272, 275, 277, 278, 282, 285, 285, 290, 290, 292, 296, 297, 298, 299, 303, 309, 310, 311, 313, 314, 316, 318, 321, 321, 330, 331, 334, 334, 340, 342, 344, 346, 351, 354, 354, 360, 361, 363, 369, 382, 382, 402, 408, 409, 410, 453, 453, 455, 457, 462, 464, 475, 476, 481, 482, 489, 497, 575, 577, 580, 585, 591, 599, 625, 625, 626, 631, 636, 638, 641, 642, 645, 658, 658, 687, 693, 694, 696, 700, 704, 718, 766, 767, 767, 768], "highest_longitudinal_frequency_at_gamma_cm-1": 772, "frequencies_at_zone_boundary_cm-1": {"q = (0, 0, 1/2)": [41, 41, 43, 43, 60, 60, 72, 72, 79, 79, 80, 80, 85, 85, 88, 88, 89, 89, 92, 92, 99, 99, 100, 100, 105, 105, 108, 108, 113, 113, 113, 113, 116, 116, 118, 118, 126, 126, 128, 128, 132, 132, 139, 139, 143, 143, 146, 146, 155, 155, 158, 158, 162, 162, 174, 174, 175, 175, 179, 179, 184, 184, 185, 185, 188, 188, 194, 194, 200, 200, 206, 206, 213, 213, 216, 216, 223, 223, 225, 225, 228, 228, 242, 242, 246, 246, 248, 248, 255, 255, 258, 258, 265, 265, 274, 274, 278, 278, 281, 281, 287, 287, 290, 290, 299, 299, 301, 301, 308, 308, 310, 310, 316, 316, 318, 318, 321, 321, 326, 326, 329, 329, 340, 340, 345, 345, 349, 349, 353, 353, 367, 367, 369, 369, 394, 394, 402, 402, 418, 418, 453, 453, 462, 462, 465, 465, 482, 482, 483, 483, 496, 496, 575, 575, 583, 583, 595, 595, 625, 625, 628, 628, 637, 637, 645, 645, 657, 657, 687, 687, 695, 695, 699, 699, 717, 717, 766, 766, 768, 768], "q = (0, 1/2, 0)": [42, 42, 43, 43, 67, 67, 74, 74, 77, 77, 79, 79, 85, 85, 86, 86, 88, 88, 98, 98, 102, 102, 103, 103, 106, 106, 108, 108, 110, 110, 112, 112, 117, 117, 124, 124, 126, 126, 126, 126, 129, 129, 136, 136, 143, 143, 147, 147, 151, 151, 158, 158, 166, 166, 169, 169, 171, 171, 178, 178, 179, 179, 192, 192, 193, 193, 200, 200, 203, 203, 208, 208, 209, 209, 214, 214, 218, 218, 224, 224, 230, 230, 244, 244, 247, 247, 252, 252, 252, 252, 263, 263, 267, 267, 271, 271, 274, 274, 280, 280, 286, 286, 292, 292, 296, 296, 300, 300, 308, 308, 312, 312, 317, 317, 318, 318, 322, 322, 325, 325, 329, 329, 333, 333, 344, 344, 349, 349, 360, 360, 366, 366, 368, 368, 385, 385, 408, 408, 426, 426, 450, 450, 460, 460, 466, 466, 477, 477, 483, 483, 494, 494, 581, 581, 582, 582, 612, 612, 625, 625, 625, 625, 642, 642, 645, 645, 655, 655, 676, 676, 694, 694, 701, 701, 716, 716, 767, 767, 767, 767], "q = (0, 1/2, 1/2)": [45, 45, 50, 50, 61, 61, 67, 67, 79, 79, 80, 80, 86, 86, 88, 88, 92, 92, 96, 96, 99, 99, 103, 103, 107, 107, 108, 108, 113, 113, 117, 117, 119, 119, 122, 122, 123, 123, 128, 128, 133, 133, 135, 135, 142, 142, 147, 147, 149, 149, 150, 150, 162, 162, 169, 169, 170, 170, 177, 177, 180, 180, 191, 191, 196, 196, 197, 197, 201, 201, 205, 205, 211, 211, 214, 214, 222, 222, 226, 226, 237, 237, 243, 243, 246, 246, 249, 249, 253, 253, 259, 259, 267, 267, 271, 271, 280, 280, 280, 280, 289, 289, 291, 291, 299, 299, 303, 303, 309, 309, 309, 309, 314, 314, 317, 317, 318, 318, 321, 321, 328, 328, 342, 342, 344, 344, 348, 348, 358, 358, 361, 361, 376, 376, 380, 380, 407, 407, 424, 424, 453, 453, 455, 455, 470, 470, 480, 480, 486, 486, 491, 491, 581, 581, 582, 582, 610, 610, 624, 624, 628, 628, 633, 633, 643, 643, 652, 652, 683, 683, 695, 695, 701, 701, 718, 718, 767, 767, 767, 767], "q = (1/2, 0, 0)": [56, 58, 63, 64, 65, 68, 69, 73, 79, 79, 82, 83, 85, 86, 86, 87, 89, 93, 95, 97, 97, 101, 102, 104, 106, 108, 109, 110, 110, 114, 116, 117, 119, 124, 125, 125, 127, 129, 132, 132, 132, 135, 137, 140, 144, 146, 151, 151, 151, 155, 156, 156, 157, 159, 162, 171, 173, 173, 176, 177, 177, 185, 185, 186, 186, 186, 188, 189, 191, 196, 199, 201, 210, 210, 211, 214, 215, 215, 219, 222, 228, 232, 234, 238, 244, 245, 247, 252, 256, 261, 265, 265, 270, 273, 275, 276, 277, 278, 280, 284, 285, 286, 288, 293, 298, 300, 303, 304, 305, 309, 309, 316, 316, 316, 321, 321, 322, 324, 327, 329, 331, 331, 336, 340, 342, 344, 345, 350, 356, 360, 362, 366, 369, 381, 384, 391, 407, 411, 423, 444, 450, 451, 453, 460, 462, 472, 473, 479, 481, 485, 489, 498, 573, 582, 588, 591, 608, 616, 617, 620, 634, 638, 639, 644, 645, 645, 656, 660, 676, 678, 681, 690, 691, 697, 698, 706, 769, 770, 770, 773], "q = (1/2, 0, 1/2)": [58, 58, 66, 66, 66, 66, 69, 69, 80, 80, 83, 83, 84, 84, 89, 89, 90, 90, 96, 96, 99, 99, 105, 105, 107, 107, 110, 110, 112, 112, 119, 119, 120, 120, 125, 125, 126, 126, 130, 130, 131, 131, 143, 143, 144, 144, 145, 145, 155, 155, 159, 159, 159, 159, 165, 165, 173, 173, 174, 174, 181, 181, 182, 182, 186, 186, 192, 192, 197, 197, 198, 198, 211, 211, 212, 212, 216, 216, 224, 224, 229, 229, 233, 233, 245, 245, 254, 254, 257, 257, 262, 262, 272, 272, 276, 276, 279, 279, 281, 281, 286, 286, 288, 288, 295, 295, 302, 302, 311, 311, 314, 314, 317, 317, 319, 319, 328, 328, 329, 329, 331, 331, 339, 339, 341, 341, 347, 347, 354, 354, 366, 366, 372, 372, 395, 395, 400, 400, 437, 437, 448, 448, 455, 455, 466, 466, 481, 481, 484, 484, 492, 492, 578, 578, 590, 590, 613, 613, 620, 620, 634, 634, 640, 640, 649, 649, 655, 655, 670, 670, 689, 689, 696, 696, 702, 702, 770, 770, 771, 771], "q = (1/2, 1/2, 0)": [58, 58, 62, 62, 68, 68, 70, 70, 74, 74, 80, 80, 82, 82, 85, 85, 92, 92, 94, 94, 99, 99, 102, 102, 109, 109, 113, 113, 119, 119, 121, 121, 123, 123, 126, 126, 131, 131, 135, 135, 136, 136, 140, 140, 143, 143, 147, 147, 151, 151, 159, 159, 164, 164, 166, 166, 168, 168, 174, 174, 180, 180, 183, 183, 186, 186, 188, 188, 192, 192, 202, 202, 208, 208, 209, 209, 218, 218, 222, 222, 229, 229, 235, 235, 243, 243, 249, 249, 260, 260, 267, 267, 273, 273, 274, 274, 281, 281, 284, 284, 285, 285, 295, 295, 296, 296, 299, 299, 309, 309, 309, 309, 315, 315, 322, 322, 324, 324, 326, 326, 331, 331, 338, 338, 342, 342, 345, 345, 363, 363, 368, 368, 372, 372, 391, 391, 406, 406, 427, 427, 445, 445, 461, 461, 465, 465, 478, 478, 482, 482, 495, 495, 588, 588, 595, 595, 606, 606, 613, 613, 633, 633, 638, 638, 652, 652, 655, 655, 672, 672, 691, 691, 694, 694, 702, 702, 769, 769, 771, 771], "q = (1/2, 1/2, 1/2)": [59, 59, 65, 65, 68, 68, 68, 68, 72, 72, 80, 80, 84, 84, 87, 87, 88, 88, 90, 90, 103, 103, 104, 104, 110, 110, 112, 112, 116, 116, 118, 118, 126, 126, 127, 127, 130, 130, 131, 131, 134, 134, 140, 140, 145, 145, 148, 148, 157, 157, 157, 157, 160, 160, 162, 162, 172, 172, 175, 175, 179, 179, 180, 180, 188, 188, 189, 189, 197, 197, 198, 198, 208, 208, 209, 209, 215, 215, 223, 223, 230, 230, 235, 235, 246, 246, 251, 251, 259, 259, 262, 262, 274, 274, 277, 277, 279, 279, 280, 280, 288, 288, 288, 288, 300, 300, 301, 301, 309, 309, 310, 310, 319, 319, 321, 321, 323, 323, 326, 326, 330, 330, 338, 338, 343, 343, 345, 345, 362, 362, 365, 365, 378, 378, 385, 385, 407, 407, 427, 427, 444, 444, 462, 462, 463, 463, 479, 479, 488, 488, 492, 492, 590, 590, 591, 591, 610, 610, 612, 612, 634, 634, 642, 642, 645, 645, 654, 654, 673, 673, 689, 689, 698, 698, 700, 700, 770, 770, 771, 771]}, "dispersion_cm-1": {"(ζ, 0, 0)": {"ζ = 0": [0, 0, 0, 65, 66, 70, 70, 71, 74, 77, 78, 84, 86, 87, 87, 90, 91, "…", 718, 766, 767, 768, 771], "ζ = 1/4*": [31, 33, 60, 60, 70, 71, 75, 76, 76, 78, 80, 84, 85, 86, 88, "…", 713, 768, 768, 769, 772], "ζ = 1/2": [56, 58, 63, 64, 65, 68, 69, 73, 79, 79, 82, 83, 85, 86, 86, "…", 706, 769, 770, 770, 773]}, "(0, ζ, 0)": {"ζ = 0": [0, 0, 0, 65, 66, 70, 70, 72, 74, 76, 77, 84, 86, 86, 87, 90, 91, "…", 725, 766, 767, 767, 768], "ζ = 1/4*": [22, 22, 44, 59, 60, 68, 70, 73, 73, 77, 78, 82, 83, 85, 86, "…", 723, 766, 767, 767, 768], "ζ = 1/2": [42, 42, 43, 43, 67, 67, 74, 74, 77, 77, 79, 79, 85, 85, 86, 86, 88, 88, 98, 98, 102, 102, 103, 103, 106, 106, 108, 108, 110, 110, "…", 694, 694, 701, 701, 716, 716, 767, 767, 767, 767]}, "(0, 0, ζ)": {"ζ = 0": [0, 0, 0, 65, 66, 70, 70, 71, 74, 76, 77, 84, 86, 86, 87, 90, 91, "…", 718, 766, 767, 768, 768], "ζ = 1/4*": [21, 23, 38, 57, 61, 65, 71, 73, 73, 79, 82, 83, 83, 85, 86, "…", 718, 766, 766, 768, 768], "ζ = 1/2": [41, 41, 43, 43, 60, 60, 73, 73, 79, 79, 80, 80, 85, 85, 88, 88, 89, 89, 92, 92, 99, 99, 100, 100, 105, 105, 108, 108, 113, 113, "…", 695, 695, 699, 699, 717, 717, 766, 766, 768, 768]}}, "density_of_states": {"bin_width_cm-1": 40, "percent_of_modes": [0, 5, 13, 10, 10, 8, 8, 10, 8, 4, 2, 4, 3, 0, 2, 4, 3, 4, 0, 2]}, "mean_frequency_cm-1": 299, "mean_frequency_by_element_cm-1": {"La": 135, "Ga": 256, "O": 382}, "debye_temperature_of_the_mean_frequency_K": 574, "widest_gap_cm-1": 75, "branch_groups": [{"branches": 152, "range_cm-1": [0, 498], "kinetic_energy_percent": {"O": 54, "La": 32, "Ga": 14}}, {"branches": 24, "range_cm-1": [573, 725], "kinetic_energy_percent": {"O": 89, "Ga": 11}}, {"branches": 4, "range_cm-1": [766, 773], "kinetic_energy_percent": {"O": 96}}], "zero_point_energy_meV_per_atom": 55.6, "vibrational_free_energy_meV_per_atom": {"50 K": 55, "100 K": 53, "200 K": 41, "298 K": 20, "600 K": -81, "1000 K": -272}, "vibrational_entropy_J_per_K_mol_atoms": {"50 K": 1.9, "100 K": 6.8, "200 K": 16.3, "298 K": 23.8, "600 K": 39.4, "1000 K": 51.7}, "isochoric_heat_capacity_J_per_K_mol_atoms": {"50 K": 4.2, "100 K": 10.2, "200 K": 17.2, "298 K": 20.4, "600 K": 23.6, "1000 K": 24.4}, "isochoric_specific_heat_at_298_K_J_per_g_K": 0.365, "mean_on_site_force_constant_N_per_m": {"La": 188, "Ga": 381, "O": 169}, "rms_displacement_along_one_axis_at_298_K_Å": {"La": 0.074, "Ga": 0.071, "O": 0.097}, "rms_displacement_along_one_axis_at_0_K_Å": {"La": 0.033, "Ga": 0.037, "O": 0.061}, "rms_displacement_by_axis_at_298_K_Å": {"La": {"a": 0.071, "b": 0.072, "c": 0.078}, "Ga": {"a": 0.074, "b": 0.07, "c": 0.071}, "O": {"a": 0.097, "b": 0.093, "c": 0.102}}}, "structure": {"cell": {"a": 7.985, "b": 11.212, "c": 11.615, "beta": 109.49}, "sites": [["La", "4e", 0.0222, 0.0982, 0.2867], ["La", "4e", 0.1665, 0.6233, 0.5734], ["La", "4e", 0.336, 0.1242, 0.915], ["La", "4e", 0.4745, 0.5847, 0.1915], ["Ga", "4e", 0.1537, 0.1894, 0.6185], ["Ga", "4e", 0.2787, 0.6922, 0.8704], ["O", "4e", 0.0707, 0.0094, 0.8992], ["O", "4e", 0.0659, 0.7479, 0.883], ["O", "4e", 0.1369, 0.2281, 0.4626], ["O", "4e", 0.2039, 0.037, 0.6776], ["O", "4e", 0.2675, 0.7194, 0.2333], ["O", "4e", 0.2769, 0.5365, 0.8237], ["O", "4e", 0.285, 0.2182, 0.2487], ["O", "4e", 0.4246, 0.0017, 0.105], ["O", "4e", 0.4234, 0.7329, 0.0222]], "relaxed_in": "r²SCAN", "starting_structure": "a measured one from the Crystallography Open Database"}, "ground_state": {"method": "r²SCAN", "program": "dft", "energy_above_hull_meV_per_atom": 0, "magnetic_order": "none"}, "notes_on_the_results": {"notes": ["The zone's boundary is listed only where a wave doubles the cell. The softest mode there has 74% of its kinetic energy on La, 14% on O and 12% on Ga, and moves the atoms mostly along a."]}, "run_times": {"this_property": ["r²SCAN single point, 409 runs: from 31 s (60 atoms, 16 k-points) to 3.6 min (120 atoms, 2×2×2 k-mesh) on 16 vCPUs (AMD EPYC), summing to 9.8 h.", "r²SCAN DFPT permittivity and Born charges with their ground state (60 atoms, 12 k-points, further k-points of its own for the field's response): 3.0 min on 16 vCPUs (Intel Xeon).", "phonopy, phonon spectrum and thermal properties from given force constants (60 atoms): 26 s on 4 vCPUs (AMD EPYC).", "phonopy, phonon density of states from given force constants (60 atoms): 8 s on 4 vCPUs (AMD EPYC).", "phonopy, phonon dispersion from given force constants (60 atoms): 4 s on 4 vCPUs (AMD EPYC).", "Together these used 158 vCPU-hours."]}}